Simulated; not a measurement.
{"formula": "Ag3Cd2PuO6", "space_group": "C2/m", "property": "magnetic ground state among collinear orders", "method": {"name": "r²SCAN+U (U = 1 eV on Pu)", "program": "dft", "known_error": "Our tests don't give its error for the magnetic order of a compound of Np or Pu, and it can choose the wrong order, or give one to a crystal that really has none."}, "notes": ["The moments are spins alone, and a site's is that within a sphere whose radius is about 0.4 of its atom's shortest bond.", "A label such as O1 counts that element's sites, in the structure's order.", "The values with spin–orbit coupling rest on a further run, with no atom moved and the spins started along c. All the others leave it out. A small change in an actinide's spin doesn't show that the coupling matters little.", "The moments on plutonium are the spins alone, without the orbital moment, which opposes the spin and is usually as large or larger. The real moments on plutonium, and their order, may be quite different, or they may vanish.", "The nearest spins form triangles, whose three spins can't all be opposed. So a non-collinear order, which this search leaves out, may be lower."], "caution": "Some of these results are doubtful; see the notes after them.", "structure": {"cell": {"a": 5.88, "b": 10.21, "c": 6.662, "beta": 107.37}, "sites": [["Ag", "2a", 0, 0, 0], ["Ag", "4g", 0, 0.3453, 0], ["Cd", "4h", 0, 0.1667, 0.5], ["Pu", "2d", 0, 0.5, 0.5], ["O", "4i", 0.1264, 0, 0.3235], ["O", "8j", 0.0971, 0.3428, 0.3238]], "relaxed_in": "r²SCAN+U (U = 1 eV on Pu)", "starting_structure": "a calculated one from the Alexandria database"}, "values": {"magnetic_order": "antiferromagnetic", "kind_of_order_is_decided_in_this_method": true, "net_moment_μB_per_formula_unit": 0.0, "site_moments_μB": {"Pu": [2.85, -2.85], "O1": [0.04, -0.04], "O2": [0.04, -0.04]}, "with_spin_orbit": {"sizes_of_spin_moments_μB": {"Pu": 2.67}}, "without_it_on_the_same_k_points": {"sizes_of_spin_moments_μB": {"Pu": 2.85}}, "list_of_orders": [{"order": "the ground state's order (spins opposed in 2/3 of the Pu–Pu pairs at 5.89 Å, all at 6.66 Å and all at 7.45 Å)", "energy_meV_per_magnetic_atom": -1.2}, {"order": "spins opposed in 2/3 of the Pu–Pu pairs at 5.89 Å, all at 6.66 Å and none at 7.45 Å", "energy_meV_per_magnetic_atom": -1.2}, {"order": "spins opposed in 2/3 of the Pu–Pu pairs at 5.89 Å, none at 6.66 Å and all at 7.45 Å", "energy_meV_per_magnetic_atom": -1.1}, {"order": "spins opposed in 2/3 of the Pu–Pu pairs at 5.89 Å, none at 6.66 Å and none at 7.45 Å", "energy_meV_per_magnetic_atom": -1.0}, {"order": "parallel spins", "energy_meV_per_magnetic_atom": 0}]}, "ground_state": {"method": "r²SCAN+U", "program": "dft", "energy_above_hull_meV_per_atom": 44}, "notes_on_the_results": {"notes": ["By their coarse meshes of k-points, the list's energies can be several meV off.", "Spins are opposed in 2/3 of the Pu–Pu pairs at 5.89 Å and in all at 6.66 Å.", "This is the lowest state found from seven collinear starts. The list's distances and energies, per Pu, are from rougher runs with fewer k-points, on the structure relaxed from parallel spins. With the full k-points, and relaxed only where that promised a gain, this state lies 1.3 meV per Pu below parallel spins. Relaxing this order promised next to no gain, so its structure is the one to which the parallel start relaxed. The list leaves out further states, from +0.1 up.", "The electrons with a U may settle in several states, and this is the lowest that a search found in this cell. A run that starts from free atoms' orbitals, with high parallel spins, ends instead in another insulating state. That lies 8 meV per atom above the lowest state that a search of the orbitals finds, with both on a starting guess that a learned potential had relaxed and DFT hadn't.", "The ground state's band edges weren't searched for again with spin–orbit coupling, so its gap with that may be too wide."]}}